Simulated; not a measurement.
{"step": "SiBr2N(CH3)2* → N(CH3)2* + SiBr2*", "face": "ZrSi₂(021)", "about": "Part of a network of reactions for the thermal atomic layer deposition of ZrSi2 on itself. The slab was cut from the crystal at rev-vdW-DF2's lattice (a = 3.698, b = 14.789, c = 3.674 Å), and is 8.9 Å thick, with its lowest 56% of atoms held and Si outermost. In rev-vdW-DF2 it had the lowest surface energy, by only 2.8%, of 36 endings of 9 low-index faces that aren't polar, each in its smallest cell, at chemical potentials midway between those of the film's equilibria with its two neighbouring solids. In rev-vdW-DF2's tests of this slab with Cl, CO and an adatom, a finer k-mesh than the energies' moved an energy of adsorption by up to 0.02 eV (1.3%), a wider cell (where the site was the same) by 0.03 eV (2.3%), and more held layers by 0.10 eV (7.1%), where the percentages are of those energies' mean size. By rev-vdW-DF2's static energies this ending would take up more Si even at the film's Si-poor limit, so a lone fragment here binds to a face that would probably be partly covered.", "method": "Plane-wave PAW DFT in our DFT code. rev-vdW-DF2 made the structures and vibrations, from starts that learned potentials proposed, and r²SCAN+rVV10, optB88-vdW and RPBE are single points on those structures. optB88-vdW is close kin to rev-vdW-DF2, so their agreement shows little, and RPBE has no dispersion, so it binds large fragments too weakly. A star marks what is adsorbed. Each fragment is alone in its cell on a clean face, where a film that grows is crowded and rough. Energies are electronic, with no zero-point energy unless they say so. The slab is Zr18Si36, with its lowest 30 atoms held, in a cell of 0.92 nm² by 25 Å, with a dipole correction. Its k-mesh is 2×2 shifted for structures and 3×3 for energies, which are extrapolated from a Gaussian smearing of 0.2 eV. Each energy had a search for lower electronic states. rev-vdW-DF2's also tested for a magnet, and the other methods have spin only where it found one. Wavenumbers are with the slab held still, so by the reduced mass the stretch of a bond to one of its atoms is too low, by up to about half where that atom is much the lighter. Reactants and products are each at their lowest found, and apart, from runs that aren't among those timed here. Atoms count as bonded within 1.22 times the sum of their covalent radii plus 0.1 Å, and hollows of different stacking aren't told apart.", "search": "The learned potential PET-MAD began 18 scans and 40 guesses with the bonds half made, and refined the lowest, which it also tried at 24 other places. Another learned potential climbed from 32 copies of the lowest tops. DFT tried 3 of the lowest paths, and a lower one may exist. Moves between sites and conformers are taken to be faster than the step. One calculator jumped between all these structures, which is the likely cause of any warning on its trajectory's energy.", "known_errors": ["Against 15 barriers of small molecules on Ru, Rh, Ir and NiAl, derived from measurements (three are those of functionals that match molecular beams, one of them RPBE), the mean absolute error was 0.41 eV (46% of the mean size) in rev-vdW-DF2, 0.50 (55%) in r²SCAN+rVV10, 0.35 (39%) in optB88-vdW and 0.16 (18%) in RPBE. On average rev-vdW-DF2 put the 7 from the gas 0.56 eV (77%) too low, the 5 splittings on the surface 0.29 eV (31%) too low and the 3 recombinations 0.28 eV (22%) too high. In rev-vdW-DF2, 29 differences between them of over 0.2 eV (0.87 on average) were 58% off, and 86% had the right sign. So rev-vdW-DF2 missed our pass mark (0.2 eV and 25%, with differences under 50% off and 85% right in sign). RPBE met it. Trends between faces are barely tested. No measured case had a halogen, a precursor or a large ligand, or was on Mo or a silicide.", "A random 162 steps were searched again on PET-MAD alone, about three times as hard and from another seed. In rev-vdW-DF2 its top was over 0.1 eV lower (about 14% of a typical barrier) in 24, and that much higher in 11. Only 10 of the lower ones were converged saddles that lead to the products, and those were at most 0.5 eV lower.", "As a test of the program alone, VASP made r²SCAN+rVV10 single points on the same structures for 1099 steps of smaller fragments without spin. Its barriers differed from our DFT code's by a mean 0.004 eV (0.6% of their mean size), and by at most 0.03."], "outcome": "The top is a saddle that was converged on DFT's forces, with a negative curvature along its mode. DFT relaxations from its two sides gave the structures before and after it. Those could stop at 0.05 eV/Å, so either may be a shelf and no true minimum.", "top_above_the_reactants_eV": {"rev-vdW-DF2": 0.48, "r²SCAN+rVV10": 0.67, "optB88-vdW": 0.54, "RPBE": 0.61, "range": "0.19 eV, 33% of their mean size (0.19 eV without RPBE)"}, "reaction_energy_eV": {"rev-vdW-DF2": -0.62, "r²SCAN+rVV10": -0.64, "optB88-vdW": -0.5, "RPBE": -0.52, "range": "0.14 eV, 25% of their mean size (0.14 eV without RPBE)", "signs": "agree"}, "rates": {"about": "By transition-state theory, at kT/h over the highest in free energy of the top and the two sides, with no tunnelling, diffusion or count of equivalent paths. Where two fragments meet, a constant is per site, and is to be multiplied by both coverages. The adsorbate's atoms vibrate harmonically on a rigid slab, with imaginary modes and those under 50 cm⁻¹ raised to that, which understates the entropy of what is loosely bound.", "°C": [200, 300, 400], "forward": {"rev-vdW-DF2_zero_point_change_to_the_top_eV": -0.04, "rev-vdW-DF2_prefactor_over_the_top_at_300_°C_per_s": "1.4e+12", "log10_rate_constant_per_s": {"rev-vdW-DF2": [7.5, 8.3, 8.9], "r²SCAN+rVV10": [5.4, 6.6, 7.4], "optB88-vdW": [6.8, 7.7, 8.4], "RPBE": [6.0, 7.1, 7.9], "range": [2.1, 1.7, 1.5], "range_without_RPBE": [2.1, 1.7, 1.5]}}, "backward": {"rev-vdW-DF2_zero_point_change_to_the_top_eV": -0.04, "rev-vdW-DF2_prefactor_over_the_top_at_300_°C_per_s": "8.9e+12", "log10_rate_constant_per_s": {"rev-vdW-DF2": [1.6, 3.6, 5.0], "r²SCAN+rVV10": [-0.7, 1.7, 3.4], "optB88-vdW": [2.1, 4.1, 5.4], "RPBE": [1.2, 3.3, 4.8], "range": [2.8, 2.4, 2.0], "range_without_RPBE": [2.8, 2.4, 2.0]}}}, "in_rev-vdW-DF2": {"apart": {"SiBr2N(CH3)2*": "Si to 1 Si; Br to 1 Zr", "SiBr2*": "Si to 2 Si and 1 Zr", "N(CH3)2*": "N to 1 Si and 1 Zr"}, "along_the_path": {"before": {"eV_against_the_top_on_the_structures_mesh": -0.36, "parting_N5–Si10_Å": 1.97, "bonded": "N to 1 Si; Si to 1 Si and 1 Zr"}, "top": {"eV_against_the_top_on_the_structures_mesh": 0.0, "parting_N5–Si10_Å": 2.73, "bonded": "N to 1 Si; Si to 1 Si and 1 Zr"}, "after": {"eV_against_the_top_on_the_structures_mesh": -0.98, "parting_N5–Si10_Å": 4.41, "bonded": "N to 1 Si and 1 Zr; Si to 2 Si and 2 Zr; Br to 1 Zr"}}, "at_the_top": {"bonds_to_the_slab_Å": {"N5–Si(s)": [1.82], "Si10–Zr(s)": [2.66], "Si10–Si(s)": [2.72]}, "own_bonds_Å": {"C1–N5": 1.47, "N5–C6": 1.47, "Si10–Br11": 2.32, "Si10–Br12": 2.29}, "bader_charge_e": -0.92, "bader_charges_e": {"C1": 0.31, "N5": -1.35, "C6": 0.29, "Si10": 1.0, "Br11": -0.61, "Br12": -0.62}, "work_function_eV": {"clean": 4.95, "with_it": 4.7}, "d_band_centre_of_the_bonded_atoms_when_clean_eV": 1.29, "largest_move_of_a_slab_atom_Å": 0.15, "wavenumbers_cm-1": "147i 33 39 44 76 85 88 126 143 158 208 251 260 295 319 337 397 509 901 1020 1063 1112 1123 1206 1380 1403 1405 1421 1428 1448 2824 2873 2942 2947 2980 2992", "structure_Å": "C1 0.00 0.00 2.12; H2 0.27 0.16 3.17; H3 -1.05 -0.34 2.06; H4 0.64 -0.80 1.71; N5 0.21 1.24 1.37; C6 -0.56 2.34 1.95; H7 -0.33 3.29 1.44; H8 -1.66 2.16 1.89; H9 -0.31 2.46 3.01; Si10 2.88 1.86 1.33; Br11 3.39 0.26 2.93; Br12 2.72 3.64 2.77; Si(s) 0.20 1.08 -0.45; Zr(s) 2.84 1.55 -1.31; Si(s) 5.28 2.13 0.09"}}, "run_times": ["a search for a fragment's poses with the learned potential PET-MAD (66 atoms): 569 s on 16 vCPUs (Intel Xeon).", "a search for a step's saddles with the learned potential PET-MAD (66 atoms): 1,299 s on 16 vCPUs (Intel Xeon).", "rev-vdW-DF2 search for a saddle and its ends in our DFT code, with the learned potential PET-MAD choosing the steps, 2 runs (66 atoms): 306 to 328 s each on 16 vCPUs (AMD EPYC).", "rev-vdW-DF2 relaxation of a slab in our DFT code (54 atoms): 18 s on 16 vCPUs (AMD EPYC).", "rev-vdW-DF2 single point on a slab in our DFT code, with a search for lower electronic states, 3 runs (54 to 66 atoms): 11 to 164 s each on 16 vCPUs (AMD EPYC, Intel Xeon).", "r²SCAN+rVV10 single point on a slab in our DFT code, with a search for lower electronic states, 2 runs (54 to 66 atoms): 105 to 194 s each on 16 vCPUs (Intel Xeon).", "optB88-vdW single point on a slab in our DFT code, with a search for lower electronic states, 2 runs (54 to 66 atoms): 25 to 50 s each on 16 vCPUs (AMD EPYC, Intel Xeon).", "RPBE single point on a slab in our DFT code, with a search for lower electronic states, 2 runs (54 to 66 atoms): 16 to 34 s each on 16 vCPUs (AMD EPYC).", "searches for saddles and their ends with a learned potential, and not DFT (66 atoms): 15 s on one shared H100.", "rev-vdW-DF2 force constants of an adsorbate by finite differences in our DFT code, 2 runs (66 atoms): 263 to 951 s each on 16 vCPUs (AMD EPYC, Intel Xeon)."]}